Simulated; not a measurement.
{"material": "amorphous Ge₃₅Sb₁₄Se₅₁", "nominal_atomic_percent": {"Ge": 35.0, "Sb": 14.0, "Se": 51.0}, "how_its_cells_were_made": "A learned potential (a NEP) cooled 6 melts of about 100 atoms (starting temperature 1200 K) at 0.7 K/ps, under 0.3 GPa, and another, PET-MAD, annealed them. VASP, in r²SCAN+rVV10 without spin, then relaxed each glass's atoms and volume at 0 K. The melts were cooled under a load, which was chosen to bring six trial glasses near their measured densities. So fast a quench leaves more disorder than a real glass has, and the composition may really crystallise or unmix.", "cell": "Number 5 of 6. One cell's values scatter about the glass's.", "atoms_in_the_cell": {"Ge": 35, "Sb": 14, "Se": 51}, "structure": {"method": "A learned potential's quench, last relaxed in r²SCAN+rVV10 by our DFT code.", "cubic_cell_side_angstrom": 14.075, "positions_angstrom": {"Ge": [[3.46, 9.6, 4.02], [2.84, 6.64, 13.1], [13.6, 4.93, 1.19], [1.69, 13.25, 11.58], [4.17, 7.77, 9.88], [4.81, 3.07, 10.51], [10.79, 11.15, 1.91], [10.05, 4.71, 10.46], [13.25, 5.33, 4.95], [9.92, 13.2, 7.81], [12.28, 3.17, 4.1], [8.38, 13.31, 12.85], [7.44, 1.08, 11.43], [7.74, 9.54, 1.77], [8.09, 1.88, 9.11], [3.9, 6.62, 5.79], [3.3, 1.15, 5.87], [0.3, 10.86, 2.73], [2.09, 0.5, 9.43], [11.91, 5.85, 9.33], [7.3, 2.91, 13.14], [3.23, 13.11, 7.42], [1.74, 3.09, 3.2], [9.37, 4.36, 5.61], [6.57, 12.52, 0.41], [6.72, 1.31, 7.07], [0.7, 8.12, 10.77], [13.73, 12.57, 8.79], [11.81, 7.92, 7.93], [9.7, 13.48, 2.24], [4.73, 7.43, 1.4], [11.47, 7.69, 12.5], [3.25, 13.04, 2.75], [9.8, 0.61, 4.45], [0.4, 5.5, 7.06]], "Sb": [[11.11, 6.75, 5.58], [0.24, 2.7, 12.0], [10.72, 9.32, 4.05], [11.1, 9.52, 10.42], [8.65, 8.23, 9.53], [4.14, 13.69, 0.2], [10.27, 12.29, 11.26], [7.31, 5.07, 2.57], [7.03, 9.84, 11.3], [9.76, 3.77, 13.82], [4.24, 2.97, 0.93], [12.81, 7.91, 0.84], [5.23, 11.22, 9.42], [5.99, 9.73, 7.02]], "Se": [[7.52, 5.92, 4.93], [7.9, 2.01, 5.03], [13.5, 2.54, 2.1], [5.45, 8.42, 3.55], [0.84, 13.14, 3.16], [12.97, 10.8, 0.74], [2.27, 2.81, 10.21], [12.02, 1.09, 5.22], [10.58, 7.54, 2.13], [1.19, 2.26, 5.43], [7.45, 12.68, 2.63], [9.53, 10.4, 0.05], [11.67, 11.59, 8.09], [5.08, 0.72, 11.22], [1.29, 8.48, 13.2], [13.12, 6.17, 11.44], [13.09, 4.02, 8.37], [13.74, 0.82, 9.21], [2.39, 8.58, 5.83], [0.15, 7.71, 7.89], [8.08, 4.32, 9.19], [0.76, 0.59, 13.33], [9.42, 12.6, 5.58], [4.65, 5.0, 2.6], [5.29, 4.28, 12.84], [3.13, 11.8, 12.84], [10.7, 2.72, 11.63], [7.15, 7.1, 0.83], [3.06, 9.79, 9.63], [1.5, 4.42, 13.78], [2.67, 5.02, 7.25], [9.45, 6.15, 12.4], [5.6, 7.72, 11.75], [4.84, 2.77, 6.93], [5.87, 10.26, 0.29], [8.53, 9.44, 7.22], [5.51, 7.25, 7.92], [0.1, 11.56, 10.91], [0.85, 5.68, 3.21], [2.47, 6.2, 10.5], [2.21, 9.63, 2.01], [4.26, 1.01, 3.61], [10.17, 3.75, 3.25], [6.66, 1.93, 1.16], [10.33, 1.4, 8.34], [4.21, 11.78, 4.55], [8.36, 12.47, 9.45], [9.88, 0.63, 0.16], [6.12, 13.21, 6.91], [13.28, 9.57, 4.42], [0.92, 12.18, 6.89]]}}, "density": {"method": "The volume that VASP's r²SCAN+rVV10 gave after the learned potential's quench.", "known_error": "It was about 4% under the measured density in 32 chalcogenide glasses and films.", "g_per_cm3": 4.93}, "thermal_conductivity": {"method": "Calculated by the harmonic theory of Allen and Feldman, in r²SCAN+rVV10 without spin, by our plane-wave PAW DFT code. That relaxed the cell's atoms again at its volume, to 0.003 eV/Å, and found its force constants by perturbation theory, at 300 eV and Γ. They were interpolated to 4×4×4 wavevectors, with the long-ranged forces of the Born charges. A mode's diffusivity sums its couplings to the others by the heat flux, and we gave that sum's delta function a Gaussian's standard deviation of 0.39 meV, which is four spacings of the lower half of the modes. The modes have Bose–Einstein statistics, and the structure is frozen at every temperature. Anharmonicity, the long free paths of sound waves, any electrons' heat and a film's interfaces are left out.", "known_error": "It usually reads low, and it failed its check on changes. For about 35 chalcogenide glasses and films at room temperature, it gave a median of about 0.75 of the measured value, and 0.6 to 1.15 for eight in ten. Most bulk selenides read about 0.7, as did Ge₂Sb₂Te₅, the best-measured film, while one laboratory's films and two Te-rich glasses mostly read high. It followed the changes among bulk Ge–Ga–Se glasses, but among like tellurides it did worse than assuming none. Other temperatures are unchecked, and many such glasses soften or crystallise below 600 K.", "at_300_k_w_per_m_k": 0.175, "along_x_y_and_z_at_300_k_w_per_m_k": [0.189, 0.152, 0.183], "by_temperature_w_per_m_k": {"100 K": 0.156, "150 K": 0.167, "200 K": 0.171, "250 K": 0.173, "300 K": 0.175, "400 K": 0.176, "500 K": 0.176, "600 K": 0.177}}, "dielectric_response": {"method": "Perturbation theory in r²SCAN+rVV10 by our DFT code, on one shifted k-point, with the ions' part from the harmonic modes at Γ. One soft mode can dominate that part in a cell.", "known_error": "These weren't checked against measurements, and defect levels in a quenched cell's gap can inflate them. In 99 chalcogenide cells the electronic constant was a median 6% above that of a method in VASP, and the static one 9%. In this cell, the program warned that the k-points may be too few for this response.", "electronic_dielectric_constant": 12.5, "static_dielectric_constant": 24.2, "mean_born_charges_e": {"Ge": 2.1, "Sb": 1.95, "Se": -1.98}}, "run_times": ["r²SCAN+rVV10 relaxation, perturbation theory with a field and Allen–Feldman sums in our DFT code (100 atoms): 1,140 s on 16 vCPUs (AMD EPYC)."]}